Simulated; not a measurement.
{"formula": "MgGaO(BO3)", "space_group": "Pnma", "property": "phonon spectrum", "method": {"name": "harmonic phonons by finite displacements in r²SCAN", "program": "The DFT code for the forces and phonopy 4.13 for the interpolation, with our own scripts for the force constants and sums", "known_error": "In our tests of r²SCAN on insulators without moments, the highest optical frequency at Γ, without any longitudinal shift, was typically 1.3% from the measured one (91 crystals) and the entropy at 298 K 1.2% (62), with nine in ten within about 6 and 4%, but one soft polar mode was 30% too low."}, "notes": ["The force constants are from frozen waves at 12 distinct wavevectors, on a superlattice that is at least 12 Å across.", "The LO–TO splitting is from Born charges and ε∞ found by perturbation theory with r²SCAN.", "The optical frequencies at Γ are without the shift of the longitudinal modes.", "The sums over the modes are given whether or not the crystal survives to each temperature, and leave out anharmonicity and thermal expansion.", "An instability between the calculated wavevectors could be missed, as could a weak one to a uniform strain.", "The Debye temperature is that of a Debye spectrum with the same mean frequency, and can lie far from the usual one, which rests on the sound waves.", "The dispersion's lines are in the reciprocal axes of the conventional cell, and run from Γ up to the wave that doubles the primitive cell. A point with * is interpolated, which is least sure for the lowest branches, and can make a real mode imaginary. At ζ = 0 the longitudinal modes have their shift for that direction.", "Wavevectors q are in the reciprocal axes of the conventional cell.", "The remaining notes are on the crystal's structure and ground state.", "The gap in r²SCAN is typically 20 to 30% too narrow, by our tests."], "structure": {"cell": {"a": 9.219, "b": 3.061, "c": 9.305}, "sites": [["Mg", "4c", 0.1035, 0.25, 0.1851], ["Ga", "4c", 0.1155, 0.25, 0.5677], ["B", "4c", 0.1657, 0.25, 0.8703], ["O", "4c", 0.008, 0.25, 0.3849], ["O", "4c", 0.0214, 0.25, 0.8706], ["O", "4c", 0.244, 0.25, -0.0002], ["O", "4c", 0.2419, 0.25, 0.7401]], "relaxed_in": "r²SCAN", "starting_structure": "a calculated one from the Materials Project"}, "values": {"has_imaginary_modes": false, "highest_frequency_cm-1": 1499, "optical_frequencies_at_gamma_cm-1": [92, 122, 122, 141, 144, 145, 146, 157, 167, 172, 176, 182, 190, 202, 207, 213, 216, 223, 231, 259, 266, 266, 266, 282, 295, 295, 297, 298, 313, 330, 348, 351, 357, 358, 378, 385, 391, 399, 405, 409, 428, 429, 440, 441, 441, 448, 448, 465, 473, 508, 509, 509, 513, 542, 584, 617, 633, 633, 639, 646, 650, 663, 665, 666, 674, 722, 723, 723, 724, 943, 955, 959, 968, 1142, 1147, 1264, 1287, 1396, 1432, 1459, 1462], "highest_longitudinal_frequency_at_gamma_cm-1": 1499, "frequencies_at_zone_boundary_cm-1": {"q = (1/2, 0, 0)": [58, 58, 88, 88, 124, 124, 137, 137, 144, 144, 165, 165, 173, 173, 191, 191, 198, 198, 210, 210, 218, 218, 263, 263, 266, 266, 292, 292, 296, 296, 297, 297, 336, 336, 360, 360, 370, 370, 392, 392, 414, 414, 428, 428, 440, 440, 446, 446, 449, 449, 478, 478, 508, 508, 528, 528, 592, 592, 619, 619, 634, 634, 651, 651, 661, 661, 677, 677, 722, 722, 724, 724, 951, 951, 965, 965, 1144, 1144, 1268, 1268, 1447, 1447, 1485, 1485], "q = (0, 0, 1/2)": [63, 63, 88, 88, 123, 123, 134, 134, 146, 146, 166, 166, 173, 173, 198, 198, 203, 203, 204, 204, 220, 220, 270, 270, 285, 285, 285, 285, 290, 290, 316, 316, 334, 334, 337, 337, 377, 377, 386, 386, 405, 405, 430, 430, 438, 438, 449, 449, 450, 450, 469, 469, 508, 508, 547, 547, 576, 576, 614, 614, 638, 638, 654, 654, 665, 665, 669, 669, 722, 722, 724, 724, 950, 950, 960, 960, 1199, 1199, 1296, 1296, 1415, 1415, 1460, 1460], "q = (1/2, 0, 1/2)": [71, 71, 106, 106, 108, 108, 144, 144, 157, 157, 171, 171, 173, 173, 192, 192, 201, 201, 206, 206, 227, 227, 246, 246, 274, 274, 282, 282, 288, 288, 317, 317, 326, 326, 344, 344, 379, 379, 397, 397, 420, 420, 429, 429, 437, 437, 438, 438, 451, 451, 493, 493, 508, 508, 517, 517, 589, 589, 609, 609, 646, 646, 647, 647, 666, 666, 671, 671, 722, 722, 723, 723, 950, 950, 961, 961, 1218, 1218, 1222, 1222, 1448, 1448, 1470, 1470], "q = (0, 1/2, 0)": [134, 134, 136, 136, 189, 189, 195, 195, 219, 219, 227, 227, 228, 228, 247, 247, 266, 266, 279, 279, 283, 283, 286, 286, 313, 313, 322, 322, 325, 325, 342, 342, 348, 348, 370, 370, 405, 405, 406, 406, 437, 437, 441, 441, 452, 452, 459, 459, 478, 478, 488, 488, 515, 515, 525, 525, 595, 595, 611, 611, 621, 621, 634, 634, 644, 644, 647, 647, 794, 794, 797, 797, 933, 933, 943, 943, 1153, 1153, 1153, 1153, 1373, 1373, 1389, 1389], "q = (1/2, 1/2, 0)": [134, 134, 134, 134, 193, 193, 193, 193, 227, 227, 227, 227, 236, 236, 236, 236, 264, 264, 264, 264, 279, 279, 279, 279, 328, 328, 328, 328, 338, 338, 338, 338, 354, 354, 354, 354, 409, 409, 409, 409, 432, 432, 432, 432, 457, 457, 457, 457, 485, 485, 485, 485, 520, 520, 520, 520, 603, 603, 603, 603, 623, 623, 623, 623, 649, 649, 649, 649, 796, 796, 796, 796, 938, 938, 938, 938, 1153, 1153, 1153, 1153, 1381, 1381, 1381, 1381], "q = (1/2, 1/2, 1/2)": [140, 140, 140, 140, 198, 198, 198, 198, 223, 223, 223, 223, 240, 240, 240, 240, 259, 259, 259, 259, 280, 280, 280, 280, 318, 318, 318, 318, 336, 336, 336, 336, 374, 374, 374, 374, 397, 397, 397, 397, 431, 431, 431, 431, 458, 458, 458, 458, 487, 487, 487, 487, 518, 518, 518, 518, 605, 605, 605, 605, 624, 624, 624, 624, 648, 648, 648, 648, 796, 796, 796, 796, 938, 938, 938, 938, 1153, 1153, 1153, 1153, 1381, 1381, 1381, 1381], "q = (0, 1/2, 1/2)": [140, 140, 140, 140, 196, 196, 200, 200, 218, 218, 229, 229, 231, 231, 243, 243, 245, 245, 276, 276, 282, 282, 308, 308, 309, 309, 311, 311, 320, 320, 336, 336, 364, 364, 386, 386, 395, 395, 396, 396, 436, 436, 440, 440, 450, 450, 463, 463, 478, 478, 489, 489, 506, 506, 529, 529, 599, 599, 609, 609, 624, 624, 635, 635, 642, 642, 646, 646, 794, 794, 797, 797, 933, 933, 943, 943, 1153, 1153, 1153, 1153, 1373, 1373, 1389, 1389]}, "dispersion_cm-1": {"(ζ, 0, 0)": {"ζ = 0": [0, 0, 0, 92, 122, 122, 141, 144, 145, 146, 159, 167, 172, 176, 182, 190, 202, 207, 213, 223, 223, 231, 260, 266, 266, 266, 282, 295, 295, 297, 297, 313, 330, 351, 351, 357, 358, 378, 385, 399, 401, 405, 428, 429, 441, 441, 441, 448, 448, 465, 473, 495, 508, 509, 509, 537, 584, 594, 617, 633, 633, 640, 646, 650, 663, 665, 666, 674, 722, 723, 723, 723, 950, 955, 959, 968, 1142, 1147, 1264, 1287, 1432, 1459, 1462, 1499], "ζ = 1/4*": [30, 45, 77, 82, 118, 127, 134, 134, 147, 147, 165, 169, 170, 172, 178, 194, 201, 205, 215, 222, 222, 238, 240, 266, 266, 270, 282, 288, 296, 297, 298, 310, 334, 344, 356, 360, 365, 373, 381, 400, 407, 413, 428, 428, 441, 441, 441, 448, 448, 456, 472, 490, 508, 508, 516, 535, 588, 593, 615, 627, 633, 641, 646, 651, 659, 665, 673, 675, 722, 723, 723, 724, 950, 953, 962, 967, 1143, 1146, 1264, 1279, 1437, 1455, 1471, 1495], "ζ = 1/2": [58, 58, 88, 88, 124, 124, 137, 137, 144, 144, 165, 165, 173, 173, 191, 191, 198, 198, 210, 210, 218, 218, 263, 263, 266, 266, 292, 292, 296, 296, 297, 297, 336, 336, 360, 360, 370, 370, 392, 392, 414, 414, 428, 428, 440, 440, 446, 446, 449, 449, 478, 478, 508, 508, 528, 528, 592, 592, 619, 619, 634, 634, 651, 651, 661, 661, 677, 677, 722, 722, 724, 724, 951, 951, 965, 965, 1144, 1144, 1268, 1268, 1447, 1447, 1485, 1485]}, "(0, ζ, 0)": {"ζ = 0": [0, 0, 0, 92, 122, 122, 141, 145, 146, 156, 157, 167, 172, 176, 182, 202, 207, 213, 216, 223, 231, 231, 259, 266, 266, 266, 282, 295, 295, 297, 297, 313, 330, 348, 351, 357, 358, 378, 385, 391, 399, 405, 409, 429, 441, 441, 441, 448, 448, 465, 473, 508, 509, 509, 513, 542, 556, 584, 617, 633, 633, 639, 646, 650, 663, 665, 666, 674, 722, 723, 723, 792, 943, 955, 959, 968, 1142, 1147, 1264, 1287, 1396, 1432, 1459, 1462], "ζ = 1/4": [100, 101, 141, 141, 150, 152, 172, 174, 188, 203, 206, 214, 219, 230, 236, 243, 245, 253, 254, 263, 264, 270, 271, 282, 287, 304, 306, 309, 323, 324, 332, 332, 332, 345, 349, 352, 371, 378, 378, 386, 396, 399, 400, 411, 433, 453, 456, 461, 476, 477, 483, 488, 499, 512, 539, 564, 574, 581, 617, 619, 625, 639, 641, 642, 643, 656, 656, 658, 764, 766, 766, 794, 939, 940, 949, 959, 1137, 1139, 1215, 1220, 1379, 1403, 1417, 1421], "ζ = 1/2": [134, 134, 136, 136, 189, 189, 195, 195, 219, 219, 227, 227, 228, 228, 247, 247, 266, 266, 279, 279, 283, 283, 286, 286, 313, 313, 322, 322, 325, 325, 342, 342, 348, 348, 370, 370, 405, 405, 406, 406, 437, 437, 441, 441, 452, 452, 459, 459, 478, 478, 488, 488, 515, 515, 525, 525, 595, 595, 611, 611, 621, 621, 634, 634, 644, 644, 647, 647, 794, 794, 797, 797, 933, 933, 943, 943, 1153, 1153, 1153, 1153, 1373, 1373, 1389, 1389]}, "(0, 0, ζ)": {"ζ = 0": [0, 0, 0, 92, 122, 122, 141, 144, 146, 146, 157, 167, 172, 176, 182, 190, 202, 207, 213, 216, 223, 253, 259, 266, 266, 266, 282, 295, 296, 297, 297, 322, 330, 348, 351, 357, 374, 378, 385, 391, 405, 409, 428, 429, 440, 441, 441, 441, 448, 448, 465, 473, 508, 509, 513, 542, 569, 609, 617, 633, 633, 639, 646, 650, 663, 665, 666, 675, 722, 723, 723, 723, 943, 955, 959, 968, 1142, 1264, 1287, 1291, 1396, 1432, 1459, 1462], "ζ = 1/4*": [33, 45, 79, 85, 121, 123, 126, 144, 145, 150, 150, 169, 179, 180, 180, 194, 202, 209, 211, 216, 218, 240, 252, 273, 273, 276, 281, 294, 294, 296, 302, 325, 329, 333, 350, 357, 370, 377, 384, 391, 403, 407, 429, 429, 439, 439, 442, 449, 449, 453, 459, 474, 508, 508, 525, 553, 563, 598, 612, 624, 636, 641, 651, 651, 663, 666, 668, 673, 722, 723, 723, 723, 945, 956, 956, 965, 1160, 1241, 1293, 1294, 1402, 1427, 1459, 1461], "ζ = 1/2": [63, 63, 88, 88, 123, 123, 134, 134, 146, 146, 166, 166, 173, 173, 198, 198, 203, 203, 204, 204, 220, 220, 270, 270, 285, 285, 285, 285, 290, 290, 316, 316, 334, 334, 337, 337, 377, 377, 386, 386, 405, 405, 430, 430, 438, 438, 449, 449, 450, 450, 469, 469, 508, 508, 547, 547, 576, 576, 614, 614, 638, 638, 654, 654, 665, 665, 669, 669, 722, 722, 724, 724, 950, 950, 960, 960, 1199, 1199, 1296, 1296, 1415, 1415, 1460, 1460]}}, "density_of_states": {"bin_width_cm-1": 100, "percent_of_modes": [1, 12, 18, 16, 15, 7, 12, 5, 0, 5, 0, 3, 1, 2, 3]}, "mean_frequency_cm-1": 506, "mean_frequency_by_element_cm-1": {"Mg": 336, "Ga": 229, "B": 913, "O": 516}, "debye_temperature_of_the_mean_frequency_K": 971, "widest_gap_cm-1": 169, "branch_groups": [{"branches": 68, "range_cm-1": [0, 677], "kinetic_energy_percent": {"O": 60, "Ga": 18, "Mg": 18}}, {"branches": 4, "range_cm-1": [722, 798], "kinetic_energy_percent": {"B": 72, "O": 27}}, {"branches": 4, "range_cm-1": [931, 968], "kinetic_energy_percent": {"O": 95}}, {"branches": 4, "range_cm-1": [1137, 1296], "kinetic_energy_percent": {"B": 73, "O": 26}}, {"branches": 4, "range_cm-1": [1371, 1499], "kinetic_energy_percent": {"B": 69, "O": 31}}], "zero_point_energy_meV_per_atom": 94.1, "vibrational_free_energy_meV_per_atom": {"50 K": 94, "100 K": 93, "200 K": 88, "298 K": 77, "600 K": 12, "1000 K": -126}, "vibrational_entropy_J_per_K_mol_atoms": {"50 K": 0.4, "100 K": 2.3, "200 K": 8.0, "298 K": 13.7, "600 K": 27.0, "1000 K": 38.6}, "isochoric_heat_capacity_J_per_K_mol_atoms": {"50 K": 1.1, "100 K": 5.0, "200 K": 12.0, "298 K": 16.2, "600 K": 21.5, "1000 K": 23.5}, "isochoric_specific_heat_at_298_K_J_per_g_K": 0.67, "mean_on_site_force_constant_N_per_m": {"Mg": 183, "Ga": 274, "B": 637, "O": 322}, "rms_displacement_along_one_axis_at_298_K_Å": {"Mg": 0.071, "Ga": 0.063, "B": 0.065, "O": 0.071}, "rms_displacement_along_one_axis_at_0_K_Å": {"Mg": 0.049, "Ga": 0.036, "B": 0.05, "O": 0.052}, "rms_displacement_by_axis_at_298_K_Å": {"Mg": {"a": 0.067, "b": 0.071, "c": 0.076}, "Ga": {"a": 0.063, "b": 0.062, "c": 0.065}, "B": {"a": 0.063, "b": 0.071, "c": 0.061}, "O": {"a": 0.066, "b": 0.08, "c": 0.067}}}, "ground_state": {"method": "r²SCAN", "program": "dft", "energy_above_hull_meV_per_atom": 0, "magnetic_order": "none"}, "notes_on_the_results": {"notes": ["The zone's boundary is listed only where a wave doubles the cell. The softest mode there has 47% of its kinetic energy on Ga, 36% on O and 12% on Mg, and moves the atoms mostly along b."]}, "run_times": {"this_property": ["r²SCAN single point, 29 runs (28 atoms, 32 k-points): 12 to 26 s each on 4 vCPUs (AMD EPYC), summing to 9.7 min.", "r²SCAN single point, 130 runs: from 7 s (56 atoms, 16 k-points) to 75 s (112 atoms, 2×2×2 k-mesh) on 16 vCPUs, summing to 41 min.", "r²SCAN DFPT permittivity and Born charges with their ground state (28 atoms, 32 k-points, further k-points of its own for the field's response): 18 s on 16 vCPUs (AMD EPYC).", "phonopy, phonon spectrum and thermal properties from given force constants (28 atoms): 11 s on 4 vCPUs (Intel Xeon).", "phonopy, phonon density of states from given force constants (28 atoms): 3 s on 4 vCPUs (Intel Xeon).", "phonopy, phonon dispersion from given force constants (28 atoms): 2 s on 4 vCPUs (Intel Xeon).", "Together these used 12 vCPU-hours."]}}